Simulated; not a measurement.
{"formula": "SrNb(PO4)2", "space_group": "C2/m", "property": "magnetic ground state among collinear orders", "method": {"name": "r²SCAN", "program": "dft", "known_error": "On insulators without a U in our tests, it told rightly whether a magnet has a net moment or is an antiferromagnet in 124 of 135, missed measured ordered moments by 0.4 μB on average, and gave an order to 9 of 22 that really have none. Its competing phases and elements may have used one too. Put on one zero, their energies agreed within 0.13 meV per atom in nine of ten, but about one magnetic run in fifty ended in another state."}, "notes": ["The moments are spins alone, and a site's is that within a sphere whose radius is about 0.4 of its atom's shortest bond. That holds only a third to three quarters of a 4d or 5d ion's spin."], "caution": "Some of these results are doubtful; see the notes after them.", "values": {"magnetic_order": "antiferromagnetic", "kind_of_order_is_decided_in_this_method": true, "net_moment_μB_per_formula_unit": 0.0, "site_moments_μB": {"Nb": [0.46, -0.46]}, "list_of_orders": [{"order": "the ground state's order (spins opposed in half of the Nb–Nb pairs at 4.89 Å and all at 7.54 Å)", "energy_meV_per_magnetic_atom": -9.9}, {"order": "spins opposed in half of the Nb–Nb pairs at 4.89 Å and none at 7.54 Å", "energy_meV_per_magnetic_atom": -9.7}, {"order": "spins opposed in none of the Nb–Nb pairs at 4.89 Å and all at 7.54 Å", "energy_meV_per_magnetic_atom": -0.2}, {"order": "parallel spins", "energy_meV_per_magnetic_atom": 0}, {"order": "spins opposed in all of the Nb–Nb pairs at 4.89 Å and all at 7.54 Å", "energy_meV_per_magnetic_atom": 0.2}]}, "structure": {"cell": {"a": 8.212, "b": 5.306, "c": 7.539, "beta": 93.9}, "sites": [["Sr", "2a", 0, 0, 0], ["Nb", "2c", 0, 0, 0.5], ["P", "4i", 0.3657, 0, 0.7266], ["O", "4i", 0.2338, 0, 0.5688], ["O", "4i", 0.2976, 0, 0.9067], ["O", "8j", 0.0306, 0.2596, 0.2952]], "relaxed_in": "r²SCAN", "starting_structure": "a calculated one from the Alexandria database"}, "ground_state": {"method": "r²SCAN", "program": "dft", "energy_above_hull_meV_per_atom": 33}, "notes_on_the_results": {"notes": ["By their coarse meshes of k-points, the list's energies can be several meV off.", "Spins are opposed in half of the Nb–Nb pairs at 4.89 Å and in all at 5.31 Å. The spins form alternating (1 1 −1) layers, 3.9 Å apart.", "This is the lowest state found from seven collinear starts. The list's distances and energies, per Nb, are from rougher runs with fewer k-points, on the structure relaxed from parallel spins. With the full k-points, and relaxed only where that promised a gain, this state lies 9.9 meV per Nb below parallel spins. Relaxing this order promised next to no gain, so its structure is the one to which the parallel start relaxed. The list leaves out further states, from +0.4 up.", "Without a U, the gap in r²SCAN of a compound with moments on an open d shell can be several times too narrow."]}}